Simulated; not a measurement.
{"property": "how strain changes a point defect's energies", "host": "rock-salt TiC", "formula": "TiC", "defect": "Sn on a site of Ti", "symbol": "Sn_Ti", "method": "Plane-wave PAW DFT, in a supercell of 128 sites with 6×6×6 k-points, Methfessel–Paxton smearing of 0.2 eV and the defect's own symmetry, at 0 K and without vibrations, dispersion or spin–orbit coupling. It started on that site and was rattled and relaxed, and no other site was searched. PBEsol relaxed the atoms to 0.005 eV/Å without strain, and to 0.01 at each strain of the series. r²SCAN and RPBE each moved the atoms again, without strain. Each method has its own lattice and elastic constants, and its cutoff's middle is 390 eV in PBEsol, 450 eV in r²SCAN and 390 eV in RPBE. Each relaxed cell was searched for lower electronic states of that symmetry. A strained one starts from the unstrained structure and magnetic order, so another form may come lower under strain. Dipoles come from the stress less the perfect supercell's, averaged over the defect's own symmetry.", "known_error": "On about 4×4×4 k-points the main method (PBEsol, or RPBE in Fe, Co and Ni) missed 63 measured volumes of solutes and vacancies in elemental metals by just over 25% of their mean size on average, with every clear sign right, which narrowly fails a mark that was set beforehand. It was worst in iron and for both vacancies that were checked, whose contractions came out about twice the measured ones. No compound was checked. The series' departures from straight lines depend on the k-mesh, and are unsure.", "definitions": "Strain and stress are positive in tension. The conventional cell's a lies along x and its b in the plane of x and y, and tensors are listed as xx, yy, zz, yz, xz and xy. The elastic dipole is minus the formation energy's slope in the strain, with the atoms' chemical potentials fixed. The relaxation volume is that energy's slope in the pressure, where 1 Å³ is 6.24 meV/GPa. It's the crystal's change of volume at a fixed number of sites. An atom's listed neighbours are only its nearest, and may leave out bonds that are over about a tenth longer. Under biaxial strain the crystal is a film on the named plane with a free face, and under uniaxial stress a bar along the named direction with free sides, both by linear elasticity.", "notes": [], "host_crystal": {"space_group": "Fm-3m", "a_b_c_Å": {"PBEsol": [4.293, 4.293, 4.293], "r²SCAN": [4.327, 4.327, 4.327], "RPBE": [4.359, 4.359, 4.359]}, "volume_per_atom_Å3": {"PBEsol": 9.89, "r²SCAN": 10.13, "RPBE": 10.36}, "bulk_modulus_GPa": {"PBEsol": 268, "r²SCAN": 263, "RPBE": 238}, "elastic_constants_in_PBEsol_GPa": {"C11": 556, "C12": 124, "C44": 173}}, "structure_in_PBEsol": {"point_group_within_0.04_Å": "m-3m", "in_words": "One Sn has 6 C at 2.23 Å, and lies on a site of Ti, which in the perfect crystal has 6 neighbours at a mean 2.15 Å.", "nearest_atoms_Å": ["Sn 0.00 0.00 0.00", "C 2.23 0.00 0.00", "C 0.00 0.00 -2.23", "C 0.00 0.00 2.23", "C 0.00 -2.23 0.00", "C 0.00 2.23 0.00", "C -2.23 0.00 0.00"]}, "Bader_charges_and_volumes_in_PBEsol": "Sn +1.68 e and 11.3 Å³; the perfect host's C -1.66 e and 11.8 Å³; the perfect host's Ti +1.66 e and 8.0 Å³", "elastic_dipole_eV": {"PBEsol": [11.0, 11.0, 11.0, 0.0, 0.0, 0.0], "r²SCAN": [10.5, 10.5, 10.5, 0.0, 0.0, 0.0], "RPBE": [10.4, 10.4, 10.4, 0.0, 0.0, 0.0]}, "relaxation_volume_Å3": {"PBEsol": 6.6, "r²SCAN": 6.4, "RPBE": 7.0}, "slopes_of_the_formation_energy": {"meV_per_%_of_biaxial_strain": {"(0 0 1)": {"PBEsol": -171, "r²SCAN": -159, "RPBE": -156}}, "meV_per_%_of_strain_under_uniaxial_stress": {"[1 0 0]": {"PBEsol": -70, "r²SCAN": -64, "RPBE": -63}}}, "agreement_of_the_methods": "Each of the defect's volumes and slopes has 3 methods. Of the 3 that aren't close to zero, they agree on every sign, and their range is a median 8% of the largest size.", "series_in_PBEsol": {"hydrostatic_pressure": {"volume_change_%": [-1.5, 0.0, 1.5], "pressure_GPa": [4.15, 0.0, -3.89], "defect": {"change_in_formation_energy_meV": [167, 0, -163], "mean_distance_from_Sn_to_its_6_nearest_C_Å": [2.221, 2.232, 2.242]}}, "biaxial_strain_on_(0 0 1)": {"strain_%": [-2.0, -1.0, 0.0, 1.0, 2.0], "stress_GPa": [-14.02, -6.61, 0.0, 5.9, 11.16], "volume_change_per_unit_strain": 1.55, "defect": {"change_in_formation_energy_meV": [355, 174, 0, -168, -332], "mean_distance_from_Sn_to_its_6_nearest_C_Å": [2.209, 2.221, 2.232, 2.243, 2.255]}}, "uniaxial_stress_along_[1 0 0]": {"strain_%": [-1.0, 0.0, 1.0], "stress_GPa": [-5.38, 0.0, 4.84], "volume_change_per_unit_strain": 0.64, "defect": {"change_in_formation_energy_meV": [71, 0, -69], "mean_distance_from_Sn_to_its_6_nearest_C_Å": [2.227, 2.232, 2.236]}}}, "run_times": ["PBEsol relaxation, in the DFT code (128 atoms): 47 s on 32 vCPUs (Intel Xeon).", "PBEsol relaxation and search for lower states of the perfect supercell, in the DFT code (128 atoms): 54 s on 32 vCPUs (AMD EPYC).", "PBEsol relaxation and search for lower states, in the DFT code (128 atoms): 328 s on 32 vCPUs (Intel Xeon).", "PBEsol relaxations and searches for lower states under strain of the perfect supercell, in the DFT code, 3 runs (128 atoms): 163 to 793 s each on 32 vCPUs (AMD EPYC).", "PBEsol relaxations and searches for lower states under strain, in the DFT code, 3 runs (128 atoms): 504 to 1,144 s each on 32 vCPUs (Intel Xeon).", "r²SCAN relaxation and search for lower states of the perfect supercell, in the DFT code (128 atoms): 128 s on 32 vCPUs (AMD EPYC).", "r²SCAN relaxation and search for lower states, in the DFT code (128 atoms): 427 s on 32 vCPUs (AMD EPYC).", "RPBE relaxation and search for lower states of the perfect supercell, in the DFT code (128 atoms): 79 s on 32 vCPUs (AMD EPYC).", "RPBE relaxation and search for lower states, in the DFT code (128 atoms): 482 s on 32 vCPUs (AMD EPYC)."]}